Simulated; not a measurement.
{"formula": "CsAuPaS3", "space_group": "Cmcm", "property": "refractive index and optical absorption", "method": {"name": "r²SCAN+rVV10 by independent particles, moved to HSE06's gap, without excitons, local fields, phonons or spin–orbit coupling", "program": "dft", "known_error": "We have no test on magnets, and in our tests on 54 other crystals with direct gaps over 1.2 eV, it missed the refractive index measured below the gap by 3% on average."}, "notes": ["Spin–orbit coupling, which is left out, splits a partly filled f shell, and may change the gap and this spectrum markedly.", "The onsets share the error of HSE06's gap. We have no test on such magnets, and in our tests on four magnetic dioxides of actinides HSE06 missed the measured gap by 0.3 eV on average.", "The remaining notes are on the crystal's structure and ground state.", "Few compounds of Pa have been made, so a missing competing phase is likelier than usual.", "A partly filled 5f shell has several states in r²SCAN, and a calculation can end in one that is up to 0.1 eV per atom above the lowest, with another gap and another ranking of the magnetic orders.", "r²SCAN puts the filled 5f levels of protactinium too high and the empty ones too low, so the real gap may be much wider than r²SCAN's.", "With spin–orbit coupling a gap in r²SCAN+rVV10 is usually too narrow, so it needn't be nearer the real one than the gap without.", "r²SCAN+rVV10 can choose the wrong magnetic order, or give one to a crystal that really has none."], "caution": "Some of these results are doubtful; see the notes after them.", "structure": {"cell": {"a": 4.13, "b": 15.243, "c": 10.483}, "sites": [["Cs", "4c", 0, 0.2598, 0.25], ["Au", "4c", 0, 0.5543, 0.25], ["Pa", "4a", 0, 0, 0], ["S", "4c", 0, 0.9448, 0.25], ["S", "8f", 0, 0.3809, 0.5393]], "relaxed_in": "r²SCAN+rVV10", "starting_structure": "a guess, made by putting other elements into a known structure and scaling its cell"}, "values": {"refractive_index_at_long_wavelengths": 2.29, "electronic_permittivity": 5.24, "refractive_index_at_589_nm": 2.4, "refractive_index_at_589_nm_by_polarisation": {"along a": 2.46, "along b": 2.22, "along c": 2.54}, "birefringence_at_long_wavelengths": 0.235, "birefringence_at_589_nm": 0.313, "abbe_number": null, "onset_of_direct_absorption_at_1_per_μm_eV": 2.48, "onset_above_band_gap_eV": 0.04, "onset_of_direct_absorption_at_10_per_μm_eV": 4.3, "direct_absorption_at_589_nm_per_μm": 0, "efficiency_of_an_ideal_solar_cell_0.5_μm_thick_by_direct_absorption_percent": 12.0}, "ground_state": {"method": "r²SCAN+rVV10", "program": "dft", "energy_above_hull_meV_per_atom": 114, "magnetic_order": "antiferromagnetic", "kind_of_order_is_decided_in_this_method": false}, "notes_on_the_results": {"notes": ["Every transition is moved up by 1.68 eV, which makes the least direct gap 2.45 eV, as in HSE06. That is also its band gap, to within 0.02 eV. The spectrum's run in the DFT code moved the transitions up by 1.56 eV, and our own script moved them from there to HSE06's direct gap, keeping their dipoles and finding the change in ε₁ by the Kramers–Kronig relation.", "The transition across r²SCAN+rVV10's least direct gap is forbidden or nearly so: its Kane energy 2|p|²/m is under 0.01 eV. No transition at that point up to 3.0 eV higher has a mean Kane energy of 1 eV.", "Some polarisation reaches 1 per μm at 2.45 eV, and at 2.90 eV all of them do, a spread of 0.45 eV. By axis, it is first reached at 2.56 eV along a, 2.90 eV along b and 2.45 eV along c.", "Up to 9 eV, the mean ε₂, smoothed by 0.1 eV, has peaks of 0.82 at 2.7 eV, 6.8 at 5.9 eV and 6.9 at 8.8 eV.", "The mean index rises by 0.1823 from 656 to 486 nm, for an Abbe number of 7.7, which doesn't count, since the crystal absorbs at or near those wavelengths.", "The mean indices, the absorption, its onsets and the efficiency are from n and k averaged over the three principal polarisations, whose permittivities are the eigenvalues of the complex tensor. The electronic permittivity is the mean of those eigenvalues in the static limit, and so needn't be the mean index squared.", "Sunlight (AM1.5G) offers 6.9 mA/cm² above the band gap of 2.44 eV, of which a film 500 nm thick on a mirror, with no reflection at its front, absorbs 6.1. With only the radiative loss of a perfect absorber with that gap, a film's efficiency would be 12.0%. That is as uncertain as the absorption near the edge.", "The shift exceeds the gap that it corrects, so the strength of the absorption near the edge is uncertain. Where that absorption is strong, the index is uncertain too, even at long wavelengths. In a magnet one shift for all transitions is crude, and those within an ion's own shell, which colour many such crystals, are missing. Its magnetic order, with its orbitals, has less symmetry than the given structure, and so adds to any difference between polarisations. Domains, or warmth, would average that part out. With Pa, spin–orbit coupling could lower the edge by anything from almost nothing to about 1.2 eV, and no value from this spectrum is corrected for that. If p, d or f levels of Au and Pa form a band edge, spin–orbit coupling mixes them, which can brighten a weak or forbidden transition, though not one that parity forbids, and can shrink the spread between polarisations. r²SCAN+rVV10 misplaces the f levels of Pa, so the transitions from or to them are unreliable.", "The HSE06 gap to which the spectrum is moved is itself unsure. Another state of the electrons lies only 0.3 meV per atom above the one that is taken, and has other magnetic moments and a gap of about 2.3 eV, so the shift hangs on a very small difference in energy.", "The remaining notes are on the crystal's structure and ground state.", "The ground state's moments on protactinium are the spins alone, without the orbital moments that spin–orbit coupling brings. The real moments on protactinium, and their order, may be quite different, or they may vanish."]}, "run_times": {"this_property": ["HSE06 single point with band energies, 2 runs (24 atoms, 12 k-points, bands at 9 k-points, spin-polarised): 18 to 32 min each on 32 vCPUs (Intel Xeon).", "PBEsol+U single point, 2 runs (24 atoms, 4 k-points, spin-polarised): 27 s to 5.0 min each on 4 vCPUs (Intel Xeon).", "PBEsol+U search for the lowest filling of the orbitals (24 atoms, 4 k-points, spin-polarised, light settings): 6.4 min on 4 vCPUs (Intel Xeon).", "r²SCAN+rVV10 single point with independent-particle optics, 2 runs (24 atoms, 60 k-points, spin-polarised): 29 min (1 k-point for the optics, 85 empty bands) and 82 min (166 empty bands, k·p interpolation between the k-points) on 16 vCPUs (Intel Xeon).", "Together these used 57 vCPU-hours.", "Of these, the runs added for an absorption spectrum (methods run: r²SCAN+rVV10) used 30 vCPU-hours.", "A calculation may also rest on runs that weren't added for it."]}}